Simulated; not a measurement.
{"material": "amorphous Si₇₃Zr₁₂Ti₉B₆ oxide", "nominal_atomic_percent": {"B": 2.02, "O": 66.33, "Si": 24.58, "Ti": 3.03, "Zr": 4.04}, "how_its_cells_were_made": "The learned potential PET-MAD-S 1.6 cooled 6 melts of about 100 atoms (starting temperature 4200 to 4500 K) at 110 to 120 K/ps, with its pressure corrected to DFT's, to 45% of their starting temperature, and then to 300 K in a few ps. VASP, in r²SCAN+rVV10 without spin, then relaxed each glass's atoms and volume at 0 K. Springs kept the hot anions from pairing. So fast a quench leaves more disorder than a real glass has, and the composition may really crystallise or unmix.", "cell": "Number 3 of 6. One cell's values scatter about the glass's.", "atoms_in_the_cell": {"B": 2, "O": 67, "Si": 25, "Ti": 3, "Zr": 4}, "structure": {"method": "A learned potential's quench, last relaxed in r²SCAN+rVV10 by our DFT code.", "cubic_cell_side_angstrom": 11.271, "positions_angstrom": {"B": [[1.76, 0.48, 10.24], [7.51, 3.93, 2.54]], "O": [[2.84, 3.32, 0.12], [0.35, 2.52, 6.16], [7.25, 3.1, 3.62], [1.85, 5.82, 2.56], [9.25, 0.99, 1.33], [7.56, 0.55, 5.12], [2.42, 10.9, 11.09], [5.01, 2.17, 4.68], [7.24, 1.69, 10.95], [10.46, 1.4, 8.26], [7.25, 5.23, 10.57], [10.25, 8.43, 10.41], [0.46, 0.82, 10.52], [0.11, 7.08, 8.46], [8.62, 9.43, 5.36], [10.12, 0.29, 5.93], [0.22, 7.36, 1.19], [0.35, 4.6, 0.9], [5.98, 7.59, 0.6], [2.87, 3.71, 4.98], [3.75, 2.9, 2.57], [10.48, 5.69, 2.95], [6.7, 2.86, 6.37], [9.95, 5.7, 10.3], [4.01, 8.35, 10.14], [1.27, 0.18, 7.01], [7.04, 5.24, 2.62], [2.13, 6.17, 5.46], [0.98, 10.27, 4.1], [6.73, 7.53, 5.75], [4.68, 5.83, 10.51], [3.36, 7.32, 1.07], [4.39, 1.25, 0.64], [2.7, 7.18, 7.89], [8.85, 6.85, 4.62], [5.45, 8.39, 8.0], [2.8, 11.02, 2.36], [4.43, 6.43, 3.18], [4.81, 10.14, 0.97], [8.2, 3.45, 1.46], [3.23, 9.95, 8.14], [10.8, 5.36, 5.5], [2.42, 0.97, 9.15], [5.79, 4.84, 4.94], [1.88, 8.71, 5.91], [2.39, 1.3, 4.24], [4.26, 7.63, 5.79], [9.44, 10.89, 3.46], [0.35, 0.83, 2.46], [7.49, 10.07, 0.78], [5.39, 3.74, 0.64], [0.56, 3.26, 9.61], [1.83, 5.95, 10.13], [7.01, 8.15, 3.39], [2.44, 8.25, 3.36], [6.84, 0.84, 8.0], [11.22, 7.84, 4.28], [8.91, 7.81, 1.31], [1.5, 4.86, 7.81], [3.94, 0.88, 6.93], [8.63, 6.9, 8.77], [5.41, 10.49, 9.54], [5.63, 3.63, 9.28], [8.51, 4.16, 8.53], [5.62, 9.95, 5.9], [9.6, 2.48, 10.55], [10.59, 9.91, 1.32]], "Si": [[4.48, 9.3, 8.94], [8.93, 11.02, 4.99], [0.38, 5.88, 1.87], [1.29, 8.72, 4.41], [10.12, 7.13, 9.45], [1.54, 6.28, 8.57], [8.57, 2.18, 0.5], [3.0, 6.96, 2.59], [8.51, 5.42, 9.54], [3.52, 11.07, 0.96], [4.51, 7.28, 11.21], [3.45, 2.52, 4.13], [2.74, 0.2, 7.73], [10.89, 1.97, 9.7], [7.92, 8.13, 4.8], [6.24, 3.29, 4.88], [10.4, 6.43, 4.4], [5.5, 8.43, 6.39], [4.08, 2.86, 1.01], [11.22, 1.12, 6.8], [2.73, 7.37, 6.27], [10.24, 0.01, 2.13], [1.6, 0.24, 3.31], [10.34, 8.41, 0.76], [5.74, 4.62, 10.56]], "Ti": [[6.06, 6.22, 3.82], [1.42, 4.3, 10.77], [7.26, 8.46, 1.5]], "Zr": [[6.16, 11.22, 11.14], [5.88, 0.61, 6.29], [1.21, 4.36, 5.94], [7.12, 2.74, 8.37]]}}, "density": {"method": "The volume that VASP's r²SCAN+rVV10 gave after the learned potential's quench.", "known_error": "It was 4% from the measured density (root mean square) in 45 oxide glasses and dense films.", "g_per_cm3": 2.67}, "thermal_conductivity": {"method": "Calculated by the harmonic theory of Allen and Feldman, in r²SCAN+rVV10 without spin, by our plane-wave PAW DFT code. That relaxed the cell's atoms again at its volume, to 0.003 eV/Å, and found its force constants by perturbation theory, at 500 eV and Γ. They were interpolated to 4×4×4 wavevectors, with the long-ranged forces of the Born charges. A mode's diffusivity sums its couplings to the others by the heat flux, and we gave that sum's delta function a Gaussian's standard deviation of 1.4 meV, which is four spacings of the lower half of the modes. The modes have Bose–Einstein statistics, and the structure is frozen at every temperature. Anharmonicity, the long free paths of sound waves, any electrons' heat and a film's interfaces are left out.", "known_error": "It usually reads low, and it failed its check on films. For about 55 bulk oxide glasses at room temperature, it gave a median 0.8 of the measured value, and 0.65 to 1.1 for eight in ten. About a quarter of those were measured as diffusivities, which we multiplied by our own heat capacities. For 19 oxide and nitride films the median was 0.8 too, but that range was 0.5 to 1.6, and it predicted the changes between one laboratory's films no better than assuming none. In–Zn and In–Ga–Zn oxides read 0.45 to 0.75, and no oxide of Hf or Zr could be checked. Other temperatures are nearly unchecked, and the cold values can be much lower still, as Si₃N₄'s was at 100 K.", "cautions": ["Some of these results are doubtful; see the notes after them."], "at_300_k_w_per_m_k": 0.818, "along_x_y_and_z_at_300_k_w_per_m_k": [0.882, 0.772, 0.799], "by_temperature_w_per_m_k": {"100 K": 0.448, "150 K": 0.595, "200 K": 0.694, "250 K": 0.764, "300 K": 0.818, "400 K": 0.892, "500 K": 0.939, "600 K": 0.97}, "notes_on_the_results": {"cautions": ["In this cell, some interpolated modes away from Γ are imaginary, and are left out."]}}, "dielectric_response": {"method": "Perturbation theory in r²SCAN+rVV10 by our DFT code, on a shifted 2×2×2 mesh, with the ions' part from the harmonic modes at Γ. One soft mode can dominate that part in a cell.", "known_error": "These weren't themselves checked against measurements. In 356 oxide cells both constants were a median 2% above those of a method in VASP, whose static constant erred by about 25% against measured oxides. That one was 1.6 to 1.8 times too high for five of nine films with much La or Zr, and only 0.4 to 0.6 of the four highest measured constants, those of Nb₂O₅, SrTa₂O₆, LaLuO₃ and a bismuth borate.", "electronic_dielectric_constant": 2.56, "static_dielectric_constant": 5.75, "mean_born_charges_e": {"B": 2.38, "O": -1.77, "Si": 3.4, "Ti": 3.77, "Zr": 4.35}}, "run_times": ["r²SCAN+rVV10 relaxation, perturbation theory with a field and Allen–Feldman sums in our DFT code (101 atoms): 443 s on 16 vCPUs (AMD EPYC)."]}